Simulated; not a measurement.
{"formula": "AlC3N3Cl6", "space_group": "P-1", "property": "orbital make-up of the electronic states", "method": {"name": "r²SCAN+rVV10, with Löwdin's projections of the states", "program": "our DFT code", "known_error": "In our tests on 61 crystals, our DFT code and VASP agreed within 0.05 eV on a centre and 1 point on a share nine times in ten, but another choice of orbitals often changes a share by 10 to 60% of itself, and typically moves a centre by 0.1 eV, or by 0.3 for an early metal's d and 0.7 for a metal's p."}, "notes": ["Our DFT code projects the states on free atoms' orbitals, made orthogonal by Löwdin's method, and our own script averages over energy, so counts and shares are approximate.", "A shell's centre is the mean energy of the middle 80% of its filled states, over all its element's atoms, and its marks are the means around their 10% and 90% points. Its count includes its share of the bonds, so a formally empty shell has one too.", "Energies are from the valence-band top, and states are counted down to −12 eV. A shell may have gaps between its marks, so its centre is a mean and needn't be a level. Weight in a distant band can pull a mark far out, and the centre too.", "The shares of the highest filled and the lowest empty state are means over any states that are degenerate with them. Those within 0.3 eV can differ, since a flatter band nearby can outweigh that state.", "The rest of the states lies in shells that aren't named, such as most elements' outer s, or in no orbital, as between the atoms.", "The remaining notes are on the crystal's structure and ground state.", "In a crystal of molecules, the gap in r²SCAN+rVV10 was typically 35 to 45% narrower than by G₀W₀ in our tests."], "caution": "Some of these results are doubtful; see the notes after them.", "structure": {"cell": {"a": 7.207, "b": 9.471, "c": 16.047, "alpha": 72.39, "beta": 89.69, "gamma": 86.88}, "sites": [["Al", "2i", 0.0494, 0.1693, 0.0883], ["Al", "2i", 0.4441, 0.8334, 0.6482], ["C", "2i", 0.0052, 0.2957, 0.894], ["C", "2i", 0.2376, 0.3296, 0.5618], ["C", "2i", 0.2384, 0.3048, 0.428], ["C", "2i", 0.2646, 0.6788, 0.177], ["C", "2i", 0.2664, 0.6989, 0.0354], ["C", "2i", 0.4917, 0.7034, 0.4992], ["N", "2i", 0.0807, 0.7347, 0.0274], ["N", "2i", 0.0809, 0.6795, 0.1814], ["N", "2i", 0.1408, 0.3346, 0.4906], ["N", "2i", 0.3633, 0.6728, 0.108], ["N", "2i", 0.4219, 0.3261, 0.5663], ["N", "2i", 0.4238, 0.2671, 0.433], ["Cl", "2i", 0.119, 0.3348, 0.6518], ["Cl", "2i", 0.1337, 0.971, 0.8258], ["Cl", "2i", 0.1263, 0.32, 0.3336], ["Cl", "2i", 0.13, 0.3583, 0.1215], ["Cl", "2i", 0.2368, 0.3107, 0.892], ["Cl", "2i", 0.2232, 0.9753, 0.5756], ["Cl", "2i", 0.2763, 0.031, 0.0677], ["Cl", "2i", 0.258, 0.6954, 0.5007], ["Cl", "2i", 0.3582, 0.6457, 0.7468], ["Cl", "2i", 0.3784, 0.6805, 0.9465], ["Cl", "2i", 0.3684, 0.0285, 0.3178], ["Cl", "2i", 0.3816, 0.6791, 0.2681]], "relaxed_in": "r²SCAN+rVV10", "starting_structure": "a calculated one from the Materials Project"}, "values": {"filled_shells": {"Al 3p": {"electrons_per_atom": 0.9, "centre_eV": -2.57, "lower_mark_eV": -5.8, "upper_mark_eV": -1.0}, "C 2p": {"electrons_per_atom": 1.9, "centre_eV": -6.31, "lower_mark_eV": -10.3, "upper_mark_eV": -3.4}, "N 2p": {"electrons_per_atom": 3.7, "centre_eV": -4.57, "lower_mark_eV": -10.7, "upper_mark_eV": -1.0}, "Cl 3p": {"electrons_per_atom": 5.2, "centre_eV": -1.82, "lower_mark_eV": -5.1, "upper_mark_eV": -0.4}}, "shares_within_0.3_eV_of_the_valence_band_top_percent": {"Cl 3p": 97, "N 2p": 2, "the rest": 1}, "shares_within_0.3_eV_of_the_conduction_band_bottom_percent": {"C 2p": 56, "N 2p": 24, "Cl 3p": 14, "Al 3p": 1, "the rest": 5}, "shares_of_the_highest_filled_state_percent": {"Cl 3p": 97, "N 2p": 2, "the rest": 1}, "shares_of_the_lowest_empty_state_percent": {"C 2p": 56, "N 2p": 24, "Cl 3p": 14, "Al 3p": 1, "the rest": 5}}, "ground_state": {"method": "r²SCAN+rVV10", "program": "our DFT code", "energy_above_hull_meV_per_atom": 78, "magnetic_order": "none"}, "notes_on_the_results": {"notes": ["What a shell has below the lowest energy that is counted, as in the 2s bands of N, O and F, is left out, so its count can be short. That limit may run through a band here, so the marks and centres of C 2p and N 2p may depend on it."]}, "run_times": {"this_property": ["Our DFT code, r²SCAN+rVV10 single point with density of states (52 atoms, 36 k-points, 192-point k-mesh for the density of states): 3.3 min on 16 vCPUs (Intel Xeon)."]}}